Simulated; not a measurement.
{"material": "amorphous SiO₂/largely crystalline HfO₂ with an oxide layer of 75% Li and 25% Al", "family": "dipole layers between amorphous silica and largely crystalline hafnia", "design": {"dopant": "Al", "codopant": "Li", "share": 75}, "added_cations_1e14_per_cm2": {"Al": 1.81, "Li": 5.44}, "method": "Learned potentials made this structure. NEP89 quenched the two films, and PET-MAD relaxed them, and then, with every mass set to 25 u, melted the middle of the stack at 5000 K, held it at 3200 K for 4.5 ps, cooled it to 1400 K in 9 ps and then to 100 K, and relaxed it. r²SCAN at 500 eV (PAW, Γ point, dipole correction) then relaxed it for up to 12 steps, towards 0.12 eV/Å. Atoms tagged 0 stayed where the potentials put them, and those tagged 2 moved as one body. The undoped stacks' and crystalline oxides' values were calculated beforehand in the DFT code, with the same PAW files. A threshold shift is the vacuum step of a blank, which is the same stack with a layer of HfO₂, less this stack's.", "check_against_measurements": "This method missed its check: for six elements, differences between mean shifts were 0.32 V off, where 0.25 was allowed and predicting no change gives 0.44. That supports a large change's direction, and not its size. The other quantities are unchecked. Measured with Al alone, in other stacks: +40 mV for each 10¹⁴/cm² (Suarez-Segovia et al., IEEE Electron Device Letters), and +0.12 V for 0.56 nm of its oxide (Zheng et al., IEEE Transactions on Electron Devices, 2022). No measured shift was compared for Li.", "limits": "There is no silicon channel, gate metal or fixed charge, and the layer was put at the interface by hand. The potentials have no explicit long-range electrostatics. PET-MAD's energies favour large dipoles more than r²SCAN's do, so it probably exaggerates differences between layers. The slab's free faces can set its gap. The melt's height is fixed by an assumed volume for each oxide, which the added thickness mostly repeats.", "note": "This is one small glass. Its step scatters from glass to glass by 0.6 to 1.2 V, depending on the layer, so only the mean of many is a prediction. A state's shares are as the DFT code divides it among the atoms, and another division would give other shares.", "zero_of_the_shifts": "The blank only adds HfO₂ to HfO₂, which should shift nothing, yet its vacuum step lies 0.26 ± 0.05 V from that of the stack with no layer, for an unknown cause. So the zero of these shifts is unsure by about that much, and those from the blank were mostly more negative than the measured ones.", "threshold_shift_of_all_cells_V": {"mean": -0.633, "standard_error": 0.081, "cells": 126, "mean_from_the_stack_with_no_layer": -0.372}, "r2SCAN": {"vacuum_step_hafnia_less_silica_eV": -0.896, "slab_gap_eV": 4.511, "highest_filled_state_shares": {"O": 0.95, "Si": 0.0, "Hf": 0.05, "Al": 0.0, "Li": 0.0}, "lowest_empty_state_shares": {"O": 0.39, "Si": 0.0, "Hf": 0.61, "Al": 0.0, "Li": 0.0}, "threshold_shift_V": -1.028, "largest_force_left_eV_per_angstrom": 0.119, "dopants": {"Al": {"effective_coordination_number": 4.7, "oxygen_bond_angstrom": 1.861, "share_of_its_oxygens_on_Si": 0.7, "share_of_its_oxygens_on_Hf": 0.4}, "Li": {"effective_coordination_number": 2.98, "oxygen_bond_angstrom": 1.977, "share_of_its_oxygens_on_Si": 0.83, "share_of_its_oxygens_on_Hf": 0.28}}, "Si_O_Si_bridges": 41, "oxygens_on_one_Si": 14, "O_O_bonds": 0}, "structure_from_the_learned_potentials": {"cell_angstrom": [10.5, 10.5, 28.0], "elements": "O O O O O Si O Si O O O O Si O Si O Si O Si O O O O Si O Si Si Si O Si O O O Si O Si Si O Si Si O O Si O O Si O Si O O O O O O O Si Si O O O O Si O O O O O O Si O O Si O O O O Hf O Hf Hf Hf Hf O O O O O O O Hf O O O O O O Hf O Hf Hf O O O O O O Hf O O O O Hf O Hf O O O Hf O Hf O O O O Hf O O O O O Hf Hf Hf O O Hf Hf O O Hf O Hf Hf Hf O Al O O Li Al Li Li Li Li O O Li O", "tags": "11101000101010011001111111101001000111111101001000110011101000000100001011211122222121222121112122121111212211212121222222112212221211111211211211111111111111", "positions_angstrom": [[4.432, 1.767, 10.572], [2.505, 7.477, 9.837], [4.505, 3.148, 12.81], [7.817, 4.798, 8.203], [10.104, 3.364, 12.079], [1.522, 1.25, 6.452], [5.402, 3.393, 7.946], [4.64, 0.647, 6.584], [7.007, 2.5, 10.859], [2.52, 8.545, 5.632], [4.227, 4.294, 10.03], [1.077, 5.396, 6.933], [4.804, 0.46, 9.73], [9.558, 6.74, 8.164], [8.636, 4.002, 7.047], [9.068, 1.297, 9.52], [1.85, 6.924, 11.184], [3.071, 0.876, 6.338], [10.462, 2.067, 8.806], [2.876, 7.093, 12.451], [1.487, 5.295, 11.038], [7.547, 6.704, 10.048], [4.53, 8.702, 13.73], [0.009, 4.951, 11.635], [0.162, 0.686, 12.232], [8.319, 7.802, 13.965], [4.388, 7.219, 13.063], [1.106, 8.886, 6.35], [9.475, 5.137, 10.368], [4.436, 5.568, 5.951], [0.708, 10.421, 5.89], [0.834, 2.432, 10.11], [4.964, 9.688, 5.95], [10.241, 6.297, 6.745], [1.336, 2.779, 5.847], [9.302, 0.176, 13.052], [3.014, 3.0, 13.426], [8.181, 0.401, 11.903], [5.594, 9.275, 14.843], [7.665, 1.075, 10.496], [2.285, 4.312, 14.075], [7.965, 6.948, 12.593], [2.011, 4.146, 6.479], [0.527, 7.682, 11.592], [1.316, 8.785, 7.976], [4.153, 4.334, 8.431], [2.1, 2.495, 12.168], [5.995, 3.208, 6.422], [0.04, 7.7, 5.967], [4.352, 5.691, 7.572], [6.402, 0.069, 10.098], [9.254, 9.043, 13.347], [7.597, 3.036, 6.316], [9.241, 5.176, 6.078], [3.418, 9.972, 9.768], [0.611, 2.133, 11.711], [6.824, 6.336, 11.521], [9.753, 3.099, 7.788], [4.584, 6.09, 14.195], [5.626, 4.54, 5.557], [3.855, 8.33, 7.871], [4.02, 8.399, 6.242], [4.667, 7.1, 5.505], [5.421, 1.825, 5.818], [1.115, 1.322, 7.997], [5.46, 7.151, 11.824], [2.792, 3.655, 7.832], [5.012, 0.698, 8.168], [2.661, 8.774, 8.894], [3.067, 4.83, 5.437], [2.98, 1.835, 14.551], [8.626, 5.834, 9.133], [1.912, 6.436, 15.33], [5.844, 0.319, 14.711], [2.241, 2.112, 22.561], [0.631, 0.782, 16.809], [4.11, 9.954, 18.364], [5.086, 8.842, 16.348], [7.491, 8.509, 22.134], [2.239, 5.923, 21.039], [0.49, 8.51, 22.137], [0.491, 3.259, 22.137], [7.491, 7.036, 20.746], [0.116, 8.126, 17.613], [0.49, 9.761, 20.552], [9.254, 0.988, 14.411], [0.491, 1.788, 20.747], [5.742, 7.364, 22.561], [0.491, 4.511, 20.554], [5.809, 7.218, 17.416], [9.238, 9.803, 22.508], [2.088, 5.71, 18.819], [0.761, 3.248, 16.305], [10.39, 5.59, 13.109], [9.24, 2.112, 22.56], [9.329, 0.173, 18.93], [3.991, 8.509, 22.138], [7.49, 1.786, 20.746], [7.463, 10.124, 18.377], [5.74, 5.923, 21.039], [9.117, 3.692, 15.126], [5.74, 3.334, 18.079], [5.69, 5.729, 18.94], [7.731, 8.333, 17.467], [2.24, 7.362, 22.563], [2.527, 8.752, 17.826], [5.74, 0.674, 21.036], [9.24, 7.362, 22.562], [7.775, 0.976, 16.912], [3.591, 3.87, 16.313], [3.988, 4.509, 20.555], [0.685, 9.971, 18.349], [7.49, 9.76, 20.551], [1.9, 6.986, 17.272], [3.988, 9.759, 20.553], [3.972, 6.218, 16.995], [2.238, 9.804, 22.511], [2.24, 0.674, 21.037], [0.491, 7.037, 20.748], [9.24, 0.674, 21.035], [5.74, 2.113, 22.561], [5.74, 4.555, 22.513], [5.792, 0.569, 18.94], [9.184, 5.718, 18.917], [7.49, 3.258, 22.137], [3.991, 1.787, 20.748], [0.202, 5.586, 16.914], [3.99, 7.035, 20.75], [7.488, 4.51, 20.554], [2.237, 4.554, 22.514], [7.409, 4.31, 18.452], [9.241, 5.923, 21.038], [9.043, 6.865, 17.168], [9.162, 3.208, 18.047], [7.323, 5.732, 16.986], [2.503, 2.055, 16.546], [4.05, 4.409, 18.283], [9.24, 4.552, 22.51], [2.306, 0.458, 18.987], [9.403, 1.957, 16.175], [5.741, 9.804, 22.51], [0.484, 4.152, 18.389], [0.233, 4.79, 14.967], [3.99, 3.258, 22.138], [9.205, 6.981, 15.072], [3.398, 5.346, 15.237], [5.529, 8.499, 18.815], [2.294, 3.169, 18.41], [5.855, 1.334, 16.366], [5.366, 3.338, 11.167], [4.796, 1.286, 13.67], [2.839, 2.85, 10.338], [8.011, 3.595, 12.004], [1.02, 7.342, 13.51], [6.966, 8.337, 14.64], [4.004, 0.884, 16.976], [9.307, 8.068, 11.477], [6.547, 4.77, 11.669]]}, "structure_after_r2SCAN": {"cell_angstrom": [10.5, 10.5, 28.0], "elements": "O O O O O Si O Si O O O O Si O Si O Si O Si O O O O Si O Si Si Si O Si O O O Si O Si Si O Si Si O O Si O O Si O Si O O O O O O O Si Si O O O O Si O O O O O O Si O O Si O O O O Hf O Hf Hf Hf Hf O O O O O O O Hf O O O O O O Hf O Hf Hf O O O O O O Hf O O O O Hf O Hf O O O Hf O Hf O O O O Hf O O O O O Hf Hf Hf O O Hf Hf O O Hf O Hf Hf Hf O Al O O Li Al Li Li Li Li O O Li O", "tags": "11101000101010011001111111101001000111111101001000110011101000000100001011211122222121222121112122121111212211212121222222112212221211111211211211111111111111", "positions_angstrom": [[4.455, 1.766, 10.613], [2.552, 7.426, 9.747], [4.501, 3.308, 12.773], [7.817, 4.798, 8.203], [10.157, 3.466, 12.099], [1.522, 1.25, 6.452], [5.402, 3.393, 7.946], [4.64, 0.647, 6.584], [7.025, 2.577, 10.872], [2.52, 8.545, 5.632], [4.233, 4.299, 10.024], [1.077, 5.396, 6.933], [4.813, 0.471, 9.737], [9.558, 6.74, 8.164], [8.636, 4.002, 7.047], [9.068, 1.321, 9.501], [1.815, 7.004, 11.088], [3.071, 0.876, 6.338], [10.462, 2.067, 8.806], [2.832, 7.283, 12.334], [1.473, 5.378, 10.98], [7.555, 6.759, 9.968], [4.569, 8.943, 13.397], [0.005, 5.024, 11.572], [0.221, 0.792, 12.184], [8.313, 7.992, 13.799], [4.375, 7.422, 12.84], [1.106, 8.886, 6.35], [9.46, 5.118, 10.329], [4.436, 5.568, 5.951], [0.708, 10.421, 5.89], [0.835, 2.504, 10.083], [4.964, 9.688, 5.95], [10.241, 6.297, 6.745], [1.336, 2.779, 5.847], [9.352, 0.314, 12.994], [3.0, 3.243, 13.38], [8.212, 0.477, 11.864], [5.597, 9.544, 14.529], [7.666, 1.147, 10.482], [2.27, 4.611, 13.897], [7.911, 7.153, 12.451], [2.011, 4.146, 6.479], [0.51, 7.843, 11.376], [1.316, 8.785, 7.976], [4.153, 4.334, 8.431], [2.145, 2.641, 12.11], [5.995, 3.208, 6.422], [0.04, 7.7, 5.967], [4.352, 5.691, 7.572], [6.426, 0.121, 10.084], [9.344, 9.18, 13.255], [7.597, 3.036, 6.316], [9.241, 5.176, 6.078], [3.423, 9.973, 9.77], [0.657, 2.249, 11.691], [6.798, 6.443, 11.42], [9.753, 3.099, 7.788], [4.623, 6.344, 14.003], [5.626, 4.54, 5.557], [3.855, 8.33, 7.871], [4.02, 8.399, 6.242], [4.667, 7.1, 5.505], [5.421, 1.825, 5.818], [1.115, 1.322, 7.997], [5.41, 7.254, 11.584], [2.792, 3.655, 7.832], [5.012, 0.698, 8.168], [2.661, 8.774, 8.894], [3.067, 4.83, 5.437], [2.87, 2.119, 14.517], [8.626, 5.834, 9.133], [1.929, 6.816, 15.075], [5.837, 0.58, 14.305], [2.263, 2.624, 22.296], [0.649, 1.158, 16.582], [4.146, 10.414, 18.11], [5.022, 9.179, 16.016], [7.513, 9.022, 21.869], [2.261, 6.435, 20.774], [0.513, 9.023, 21.872], [0.513, 3.771, 21.871], [7.513, 7.548, 20.481], [0.151, 8.575, 17.299], [0.512, 10.273, 20.287], [9.282, 1.169, 14.32], [0.513, 2.3, 20.481], [5.764, 7.877, 22.295], [0.513, 5.023, 20.288], [5.852, 7.658, 17.13], [9.261, 10.316, 22.242], [2.109, 6.205, 18.577], [0.763, 3.631, 16.184], [10.33, 5.813, 12.947], [9.262, 2.624, 22.295], [9.341, 0.628, 18.647], [4.013, 9.021, 21.872], [7.512, 2.299, 20.481], [7.45, 10.559, 18.13], [5.762, 6.435, 20.773], [9.14, 3.956, 14.887], [5.742, 3.816, 17.898], [5.708, 6.241, 18.683], [7.776, 8.782, 17.182], [2.262, 7.875, 22.297], [2.546, 9.186, 17.66], [5.762, 1.186, 20.771], [9.262, 7.875, 22.296], [7.714, 1.403, 16.655], [3.553, 4.258, 16.148], [4.011, 5.021, 20.29], [0.701, 10.377, 18.117], [7.512, 10.272, 20.285], [1.937, 7.433, 17.004], [4.011, 10.271, 20.288], [3.99, 6.64, 16.741], [2.26, 10.316, 22.245], [2.262, 1.186, 20.772], [0.513, 7.55, 20.482], [9.263, 1.187, 20.77], [5.762, 2.626, 22.296], [5.762, 5.067, 22.247], [5.809, 1.048, 18.708], [9.205, 6.193, 18.673], [7.512, 3.771, 21.872], [4.013, 2.299, 20.482], [0.243, 6.01, 16.701], [4.012, 7.548, 20.485], [7.51, 5.022, 20.288], [2.26, 5.066, 22.248], [7.412, 4.765, 18.208], [9.263, 6.436, 20.772], [9.076, 7.302, 16.952], [9.151, 3.658, 17.836], [7.344, 6.172, 16.738], [2.489, 2.391, 16.534], [4.055, 4.895, 18.058], [9.262, 5.065, 22.245], [2.324, 0.994, 18.65], [9.41, 2.303, 16.007], [5.763, 10.317, 22.244], [0.489, 4.602, 18.175], [0.235, 5.117, 14.813], [4.013, 3.771, 21.872], [9.209, 7.168, 14.881], [3.384, 5.687, 15.038], [5.628, 9.016, 18.496], [2.31, 3.653, 18.274], [5.872, 1.666, 15.882], [5.394, 3.42, 11.168], [4.567, 1.319, 13.292], [2.879, 2.845, 10.309], [7.986, 3.68, 12.138], [0.931, 7.713, 13.336], [6.973, 8.589, 14.457], [4.12, 1.305, 16.717], [9.28, 8.217, 11.269], [6.561, 4.879, 11.645]]}, "run_times": ["melt and quench of 2 cells with the learned potential PET-MAD, 64 runs (158 atoms): 1,994 to 8,509 s each on 4 vCPUs (AMD EPYC, Intel Xeon).", "r²SCAN relaxation, 126 runs (158 atoms): 89 to 1,089 s each on 16 vCPUs (AMD EPYC, Intel Xeon).", "HSE06 single point, 4 runs (158 atoms): 384 to 628 s each on 16 vCPUs (AMD EPYC, Intel Xeon)."]}